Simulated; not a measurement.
{"formula": "Ba2Ga7Si", "space_group": "P-4m2", "property": "electric field gradients and quadrupole couplings", "method": {"name": "r²SCAN", "program": "dft", "known_error": "In our tests on 74 crystals, 83 quadrupole couplings of various elements lay typically 10% from the measured ones, and within 25% four times in five, though small ones can be far off."}, "caution": "Some of these results are doubtful; see the notes after them.", "structure": {"cell": {"a": 4.58, "c": 10.582}, "sites": [["Ba", "2g", 0, 0.5, 0.252], ["Ga", "1a", 0, 0, 0], ["Ga", "1b", 0.5, 0.5, 0], ["Ga", "1c", 0.5, 0.5, 0.5], ["Ga", "2g", 0, 0.5, 0.6238], ["Ga", "2g", 0, 0.5, 0.8711], ["Si", "1d", 0, 0, 0.5]], "relaxed_in": "r²SCAN", "starting_structure": "a calculated one from the Alexandria database"}, "values": {"sites": null}, "ground_state": {"method": "r²SCAN", "program": "dft", "energy_above_hull_meV_per_atom": 32, "magnetic_order": "none"}, "notes_on_the_results": {"notes": ["The gradients are for atoms at rest. Vzz is the tensor's principal value of largest size, in 10²¹ V/m², and η its asymmetry. C_Q is the size of eQVzz/h, for ⁶⁹Ga, which has spin 3/2 and Q = +171 mb (Stone, IAEA, INDC(NDS)-0833, 2021). A site's number counts its element's sites in the structure's order. None is given as a value, since a gradient at Ga didn't settle.", "At Ga1, Vzz = −5.92 along c and η = 0, so ⁶⁹Ga has C_Q = 24.5 MHz and its NQR line at 12.2 MHz.", "At Ga2, Vzz = −6.26 along c and η = 0, so ⁶⁹Ga has C_Q = 25.9 MHz and its NQR line at 12.9 MHz.", "At Ga3, Vzz = −6.45 along c and η = 0, so ⁶⁹Ga has C_Q = 26.7 MHz and its NQR line at 13.3 MHz.", "At Ga4, Vzz = +2.86 at right angles to c and η = 0.04, so ⁶⁹Ga has C_Q = 11.8 MHz and its NQR line at 5.92 MHz.", "The gradient at Ga5 didn't settle, since its Vzz of about −0.11 changes by 0.05 on a coarser mesh of k-points.", "By Löwdin's projections, Ga1's p orbital along the axis of Vzz holds 0.75 electrons, and the two across it 0.60 each on average; Ga2's p orbital along the axis of Vzz holds 0.75 electrons, and the two across it 0.60 each on average; Ga3's p orbital along the axis of Vzz holds 0.75 electrons, and the two across it 0.61 each on average. These counts move charge from anions to cations, so they compare only between sites with like neighbours, and to about 0.03 electron. In our tests an imbalance of under 0.2 electron followed the gradient poorly.", "Vzz at other sites: Ba +2.88, Si −4.15.", "At another element's site that isn't called unsure, a coarser mesh of k-points may change the gradient by up to a quarter, or by 0.04 × 10²¹ V/m² where it is small."]}, "run_times": {"this_property": ["r²SCAN single point with electric field gradients (10 atoms, 1,800 k-points): 25 s on 16 vCPUs (Intel Xeon).", "r²SCAN single point with electric field gradients (10 atoms, 784 k-points): 51 s on 4 vCPUs (Intel Xeon).", "r²SCAN single point (10 atoms, 384 k-points): 73 s on 4 vCPUs (Intel Xeon).", "Together these used 15 vCPU-minutes."]}}